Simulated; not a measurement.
{"fragment": "CHCHCCH", "formula": "C4H3", "face": "Rh(211)", "about": "Part of a network of reactions for the thermal atomic layer deposition of Rh on itself. The slab was cut from the crystal at rev-vdW-DF2's lattice (a = 3.811 Å), and is 8.4 Å thick, with its lowest 50% of atoms held. It has (111) terraces three atoms wide, between (100) steps. In rev-vdW-DF2's tests of this slab with Cl, CO and an adatom, a finer k-mesh than the energies' moved an energy of adsorption by up to 0.02 eV (1.3%), a wider cell (where the site was the same) by 0.006 eV (0.4%), and more held layers by 0.03 eV (1.7%), where the percentages are of those energies' mean size. The clean slab has no moment in rev-vdW-DF2, but r²SCAN+rVV10 has a magnetic state that is 2 meV an atom lower, which isn't used.", "method": "Plane-wave PAW DFT. rev-vdW-DF2 made the structures and vibrations, from starts that learned potentials proposed, and r²SCAN+rVV10, optB88-vdW and RPBE are single points on those structures. optB88-vdW is close kin to rev-vdW-DF2, so their agreement shows little, and RPBE has no dispersion, so it binds large fragments too weakly. A star marks what is adsorbed. Each fragment is alone in its cell on a clean face, where a film that grows is crowded and rough. Energies are electronic, with no zero-point energy unless they say so. The slab is Rh72, with its lowest 36 atoms held, in a cell of 1.07 nm² by 25 Å, with a dipole correction. Its k-mesh is 2×2 shifted for structures and 3×3 for energies, which are extrapolated from a Gaussian smearing of 0.2 eV. Each energy had a search for lower electronic states. rev-vdW-DF2's also tested for a magnet, and the other methods have spin only where it found one. Free molecules and solids were relaxed in rev-vdW-DF2 too, in cells and meshes of their own, and each method has one cutoff for them and the slab. Atoms count as bonded within 1.22 times the sum of their covalent radii plus 0.1 Å, and hollows of different stacking aren't told apart. Wavenumbers are with the slab held still, so by the reduced mass the stretch of a bond to one of its atoms is too low, by up to about half where that atom is much the lighter.", "search": "The learned potential PET-MAD relaxed 112 starts, which were made by docking it at random sites. It then tried 64 changes to the lowest. Another learned potential relaxed 144 more starts. DFT relaxed 5 of the proposed structures.", "known_errors": ["Against 9 binding energies of H, O and small molecules on Ru, Rh and Ir, derived from measurements, the mean absolute error was 0.33 eV (29% of the mean size) in rev-vdW-DF2, 0.49 (43%) in r²SCAN+rVV10, 0.33 (29%) in optB88-vdW and 0.29 (25%) in RPBE. In rev-vdW-DF2, all of them were too strong. RPBE's error is mostly that of NH₃ and two alkanes, which it binds too weakly or not at all. In rev-vdW-DF2, 7 differences between them of over 0.2 eV (0.61 on average) were 25% off, and 100% had the right sign. So rev-vdW-DF2 missed our pass mark (0.2 eV and 25%, with differences under 50% off and 85% right in sign). Trends between faces are barely tested. No measured case had a halogen, a precursor or a large ligand, or was on Mo or a compound.", "A random 75 early fragments were searched again, about three times as hard and from another seed. In rev-vdW-DF2 that found a state over 0.1 eV lower (3% of a mean formation energy) in 6 of them, by at most 0.8 eV. The larger ones among them had had about 50 to 65 starts on PET-MAD, where later ones have 112."], "first_starts_that_became_something_else_on_PET-MAD": {"CHCHCC* + H*": 1, "CHCHCHC*": 1}, "formation_energy_eV": {"reaction": "4 CH4(g) → CHCHCCH* + 6.5 H2(g)", "rev-vdW-DF2": 3.51, "r²SCAN+rVV10": 3.77, "optB88-vdW": 3.68, "RPBE": 5.16, "range": "1.65 eV, 41% of their mean size (0.26 eV without RPBE)", "signs": "agree"}, "in_rev-vdW-DF2": {"bonded": "C to 2 Rh (×2); C to 1 Rh; C to 3 Rh", "bonds_to_the_slab_Å": {"C1–Rh(s)": [2.0, 2.08], "C3–Rh(s)": [2.03, 2.47], "C4–Rh(s)": [2.19], "C6–Rh(s)": [2.0, 2.25, 2.33]}, "own_bonds_Å": {"C1–H2": 1.11, "C1–C3": 1.42, "C3–C4": 1.44, "C4–H5": 1.1, "C4–C6": 1.43, "C6–H7": 1.12}, "bader_charge_e": -0.61, "bader_charges_e": {"C1": -0.24, "H2": 0.05, "C3": -0.18, "C4": -0.07, "H5": 0.05, "C6": -0.26, "H7": 0.04}, "work_function_eV": {"clean": 5.15, "with_it": 4.7}, "d_band_centre_of_the_bonded_atoms_when_clean_eV": -1.73, "largest_move_of_a_slab_atom_Å": 0.14, "wavenumbers_cm-1": "195 224 240 333 381 402 464 535 608 673 727 869 946 1047 1114 1181 1225 1346 2803 2920 2986", "poses_and_their_eV_above_it_on_the_structures_mesh": [["C to 2 Rh (×2); C to 1 Rh; C to 3 Rh", 0.0], ["C to 2 Rh (×3); C to 1 Rh", 0.0], ["C to 3 Rh (×2); C to 1 Rh; C to 2 Rh", 0.36], ["C to 2 Rh (×2); C to 1 Rh", 0.43]], "structure_Å": "C1 0.00 0.00 1.04; H2 -0.14 0.03 2.14; C3 1.14 0.64 0.49; C4 2.00 1.50 1.27; H5 1.59 1.94 2.18; C6 3.39 1.66 0.97; H7 3.99 2.11 1.80; Rh(s) 0.34 -1.80 0.07; Rh(s) -1.73 -0.07 0.03; Rh(s) 1.78 -0.02 -1.31; Rh(s) 2.12 2.62 -0.62; Rh(s) 4.26 0.83 -0.62; Rh(s) 4.61 3.40 0.01"}, "run_times": ["a search for a fragment's poses with the learned potential PET-MAD (79 atoms): 487 s on 16 vCPUs (AMD EPYC).", "relaxations with a learned potential, and not DFT (79 atoms): 31 s on one shared H100.", "rev-vdW-DF2 relaxation of a slab, 6 runs (72 to 79 atoms): 34 to 568 s each on 16 vCPUs (AMD EPYC, Intel Xeon).", "rev-vdW-DF2 single point on a slab, with a search for lower electronic states, 4 runs (72 to 79 atoms): 25 to 596 s each on 16 vCPUs (AMD EPYC, Intel Xeon).", "r²SCAN+rVV10 single point on a slab, with a search for lower electronic states, 2 runs (72 to 79 atoms): 122 to 299 s each on 16 vCPUs (AMD EPYC, Intel Xeon).", "optB88-vdW single point on a slab, with a search for lower electronic states, 2 runs (72 to 79 atoms): 38 to 59 s each on 16 vCPUs (AMD EPYC).", "RPBE single point on a slab, with a search for lower electronic states, 2 runs (72 to 79 atoms): 29 to 34 s each on 16 vCPUs (AMD EPYC).", "rev-vdW-DF2 force constants of an adsorbate by finite differences in the DFT code, 2 runs (79 atoms): 401 to 887 s each on 16 vCPUs (AMD EPYC, Intel Xeon)."]}